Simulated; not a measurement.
{"formula": "CsTaB2O6", "space_group": "Pmn2_1", "property": "band gap under pressure", "method": {"name": "r²SCAN, from cells of slightly less and more volume with the shape and atoms relaxed, at 0 K", "program": "dft", "known_error": "In our tests of r²SCAN on nine mostly stiff crystals without moments, the gap's dE/d ln V was on average 1.0 eV from the measured one and its dE/dP 7 meV per GPa, though a soft crystal's error per GPa can be many times that."}, "notes": ["The slopes leave out spin–orbit coupling, which can change them.", "The remaining notes are on the crystal's structure and ground state.", "In a wide-gap oxide of Ti, V, Nb, Ta, Mo or W, the gap in r²SCAN is typically 0 to 15% below the measured edge of absorption, by our tests."], "caution": "Some of these results are doubtful; see the notes after them.", "values": {"gap_slope_with_pressure_meV_per_GPa": null, "gap_slope_with_log_volume_eV": null, "least_direct_gap_slope_with_log_volume_eV": null, "hydrostatic_bulk_modulus_GPa": 87.1}, "structure": {"cell": {"a": 7.606, "b": 3.91, "c": 9.834}, "sites": [["Cs", "2a", 0, -0.0164, 0], ["Ta", "2a", 0, 0.5592, 0.3852], ["B", "4b", 0.1626, 0.4938, 0.6741], ["O", "2a", 0, 0.0382, 0.3827], ["O", "2a", 0, 0.4806, 0.7402], ["O", "4b", 0.1756, 0.5334, 0.5378], ["O", "4b", 0.1914, 0.5368, 0.2517]], "relaxed_in": "r²SCAN", "starting_structure": "a measured one from the Crystallography Open Database"}, "ground_state": {"method": "r²SCAN", "program": "dft", "energy_above_hull_meV_per_atom": 0, "band_gap_eV": 3.96, "band_gap_with_spin_orbit_eV": 3.91, "magnetic_order": "none"}, "notes_on_the_results": {"notes": ["With 2% less and more volume (steps of 0.02 in ln V), and the shape and atoms relaxed, the pressure changes by +1.57 and −1.91 GPa, which is a bulk modulus of 87.1 GPa. Each 1% of volume changes a by 0.24%, b by 0.41% and c by 0.35%.", "The r²SCAN gap changes by +20 meV when squeezed and by +19 meV when stretched. Those make no single slope. The squeezed side alone gives a dE/d ln V of −0.99 eV and the stretched side 0.96, and neither counts as a result.", "The least direct gap changes by −2 meV when squeezed and by +30 meV when stretched. Those make no single slope. The squeezed side alone gives a dE/d ln V of 0.11 eV and the stretched side 1.49, and neither counts as a result."]}, "run_times": {"this_property": ["r²SCAN relaxation in a fixed cell, 8 runs (20 atoms, 144 k-points): from 19 s (4 steps) to 42 s (7 steps) on 16 vCPUs (AMD EPYC), summing to 4.2 min.", "r²SCAN single point with band energies, 3 runs (20 atoms, 36 k-points): from 9 s (bands at 36 k-points) to 13 s (bands at 42 k-points) on 16 vCPUs (AMD EPYC), summing to 32 s.", "Together these used 77 vCPU-minutes."]}}